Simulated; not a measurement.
{"formula": "BiGaSnO5", "space_group": "C2/c", "property": "Bader charges", "method": {"name": "r²SCAN, with Bader's analysis of the density", "program": "our DFT code", "known_error": "In our tests on over 100 crystals, our DFT code's and VASP's mean charges of an element differed by 0.01 e in the median, and by about 0.3 e at most, in perchlorates, where our DFT code's match a calculation with all the electrons."}, "notes": ["A Bader charge is not an oxidation state: in a salt it's usually smaller, and in an alloy it also counts how the atoms share the space.", "Our own script averages the atoms' charges, and gives any maximum of the density on a bond between two like atoms of a non-metal or metalloid to those atoms.", "The values leave out spin–orbit coupling.", "The remaining notes are on the crystal's structure and ground state.", "With spin–orbit coupling a gap in r²SCAN is usually too narrow, so it needn't be nearer the real one than the gap without."], "structure": {"cell": {"a": 6.805, "b": 9.292, "c": 7.356, "beta": 113.64}, "sites": [["Bi", "4e", 0, 0.3271, 0.25], ["Ga", "4e", 0, 0.6787, 0.25], ["Sn", "4a", 0, 0, 0], ["O", "4e", 0, 0.086, 0.25], ["O", "8f", 0.111, 0.2085, 0.6067], ["O", "8f", 0.1865, 0.4462, 0.9302]], "relaxed_in": "r²SCAN", "starting_structure": "a calculated one from the Alexandria database"}, "values": {"mean_charges_e": {"Bi": 2.02, "Ga": 1.93, "Sn": 2.61, "O": -1.31}, "mean_basin_volumes_Å3": {"Bi": 18.2, "Ga": 8.8, "Sn": 9.8, "O": 13.9}}, "ground_state": {"method": "r²SCAN", "program": "our DFT code", "energy_above_hull_meV_per_atom": 61, "magnetic_order": "none"}, "notes_on_the_results": {"notes": ["The remaining notes are on the crystal's structure and ground state.", "Without spin–orbit coupling, a wide gap in r²SCAN of an oxide of Bi is typically within about 10% of the measured edge of absorption."]}, "run_times": {"this_property": ["Our DFT code, r²SCAN single point with Bader charges (16 atoms, 175 k-points): 10 s on 16 vCPUs (AMD EPYC)."]}}